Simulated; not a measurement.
{"title": "Ligand exchange on a hydrogen-ended face, on Si(100)-(2×1), with one H on each dimer atom: Sn(iPr)(NMe₂)₃ binds at Si–H and loses NMe₂ as HNMe₂", "sort": "ligand exchange on a hydrogen-ended face", "process": "Steps of this sort occur in a precursor's half-cycle of atomic layer deposition. These molecules and this surface are one of many combinations that were calculated for comparison, and need not be a working process.", "equation": "Si–H* + Sn(iPr)(NMe₂)₃ → Si–Sn(iPr)(NMe₂)₂* + HNMe₂", "notation": "A star marks what is bound to the surface. iPr is isopropyl and NMe₂ is dimethylamido.", "surface": "Si(100)-(2×1), with one H on each dimer atom", "molecules": ["Sn(iPr)(NMe₂)₃, tris(dimethylamido)(isopropyl)tin", "HNMe₂, dimethylamine"], "series": [{"series": "on several surfaces: Sn(iPr)(NMe₂)₃ binds at X–H and loses NMe₂ as HNMe₂", "what_changes": "the surface", "here": "Si(100)-(2×1), with one H on each dimer atom"}, {"series": "on Si(100)-(2×1), with one H on each dimer atom: a precursor of Sn binds at Si–H and loses NMe₂ as HNMe₂", "what_changes": "the rest of the precursor", "here": "Sn(iPr)(NMe₂)₃"}], "method": {"slab": "The slab was cut from the bulk crystal, with 7 atomic layers and an H-capped back. The lowest 2 layers and their H are held. The cell has r²SCAN+rVV10's own lattice constants. This is the flat monohydride, whereas a wafer that was last cleaned in HF is rougher and richer in H. For this record DFT relaxed all but the 32 held atoms of the slab's 80 (Si₅₆H₂₄), in a periodic cell of 10.87 by 10.87 Å at 90° (1.18 nm²) that is 30 Å high. Any DFT that went into making the slab beforehand, as for its lattice constants, was done in our DFT code, another plane-wave PAW code.", "dft": "Plane-wave PAW DFT in VASP 6.6.1, with a cutoff of 500 eV, a 2×2 mesh of k-points shifted from Γ by 0.5 and 0.5 of a step, Gaussian smearing of 0.01 eV and a dipole correction. Each gas is one molecule in a box, at the same cutoff. The PAW datasets are VASP's C_GW_new, H_GW, N_GW_new, Si and Sn_d, whose projectors are applied in real space on slabs. Structures were converged on r²SCAN+rVV10's own forces, to 0.03 eV/Å unless a doubt says otherwise, by our optimiser, in which a learned potential only chooses the next point. Each energy is then a single point from a fresh start, with its total moment held at a whole number. Where a closed shell on a slab had orbitals that polarise easily, or a narrow gap, a start with opposed moments was tried too, and a triplet if that won, if the gap was narrow or, in r²SCAN+rVV10, if one atom had filled and empty levels close together. A molecule with a small gap was tried at other total moments. Other methods began from r²SCAN+rVV10's moments, and on a slab kept an open shell's total. The lowest state is given, and that search can miss a lower one. The values in HSE06-D3(BJ), rev-vdW-DF2 and RPBE are such single points on r²SCAN+rVV10's structures, and not those methods' own minima or saddles. RPBE has no dispersion term, so can put a state that dispersion binds, as it does a large adsorbed molecule, far too high. The values on a finer k-mesh are single points on the same structures. Short launches in RPBE start each run, seed its spins, and print the charges of r²SCAN+rVV10's orbitals, which they then hold still. Their energies and forces, of which VASP can warn, aren't used.", "search": "Paths were searched with the potential PET-MAD (PET-MAD-S 1.6, learned from r²SCAN without spin), with D3(BJ) added. From 2 choices of reacting atoms it relaxed 224 poses with the bonds half made, tried to climb from 32 of them to saddles, and drove the bonds from 20 other starts, and found 16 paths, repeats included. A second learned potential made 178 further searches for saddles and relaxed 200 poses of the adsorbed gas. 5 of the lowest paths were then tried in DFT. The record gives one that runs downhill from the gas if there is one, and otherwise the lowest, preferring those without side reactions. Each saddle has a negative curvature in DFT, and was followed down on both sides. A lower path, or another reaction altogether, may exist. Any barrier between the gas and the path's start wasn't searched for in DFT.", "clusters": "A value “on a cluster” is the slab's in HSE06-D3(BJ), plus the named method's less HSE06-D3(BJ)'s on C9H35N3Si4Sn, which is cut from each structure around the reacting atoms, with H on its 8 cut bonds. A gas is its own cluster. Those runs are PySCF's, all-electron and scalar-relativistic (X2C), with density fitting and no counterpoise correction. The functionals are in x2c-TZVPPall with added diffuse functions, and the VV10 and rVV10 terms are evaluated on densities that were converged without them. Whatever the cluster leaves out, such as most of a molecule's binding by dispersion, stays the hybrid's. As a test of the cut, the change from r²SCAN+rVV10 to HSE06-D3(BJ) in the barrier differs by 0.01 eV between cluster and slab, or 3% of that value. In six other cases, ωB97M-V's values on a cluster lay a mean 0.07 eV (6%) from its values on the whole slab in our DFT code, mostly binding more, and 0.19 eV (25%) for one adsorption.", "zero_point_terms": "They are harmonic, from the vibrations of 20 atoms at and around the reacting bonds, with all the others held. Each is for r²SCAN+rVV10's own states, and needn't suit a method whose value is between others. None is given for a value whose free molecule isn't wholly among those atoms. DFT's are from central differences of 0.03 Å, which soften the turning of an X–H, so that a free H₂'s or HF's reads up to about 200i cm⁻¹. "}, "known_errors": ["This sort of step hasn't been checked against measurements. Where 17 of our saddles' energies from the gas were set against experiments, mostly for small molecules on silicon and metals, r²SCAN+rVV10 was off by 0.38 eV on average (70% of their mean size), and too low in 16. On the same structures the error was 0.30 eV (55%) in rev-vdW-DF2, 0.28 eV (51%) in RPBE. These checks, and any counts of repeated searches, are from calculations in our DFT code, another code. On our DFT code's structures for 81 cases, VASP's barriers and energies differed from that code's by a mean 0.016 eV in r²SCAN+rVV10 (1.4% of their mean size), by 0.009 eV or less in HSE06-D3(BJ) and RPBE (under 1%), and by 0.031 eV in rev-vdW-DF2 (3%). In the 38 quickest of 64 cases that were repeated whole, r²SCAN+rVV10's values differed by a median 0.013 eV (1%). But three of those searches ended with another path or site, and had values up to fourfold, or 1.5 eV, apart.", "In 97 random steps of this kind, searched with one potential, a second search with twice the tries found a path more than 0.1 eV lower, or one with no barrier, in 16, where barriers averaged 0.9 eV. Three slower ones hadn't ended, and neither search can find a mechanism that wasn't among its routes.", "In our DFT code, a finer k-mesh moved barriers and reaction energies by under 0.01 eV on average (under 1%), and by 0.17 eV at most.", "Energies are electronic ones, extrapolated to no smearing, with no zero-point, thermal or entropy terms and no spin–orbit coupling. They hold for this slab and coverage, and the slab's size wasn't varied for this case."], "doubts": ["Some of these results are doubtful; see the notes after them."], "reacting_bonds": {"site_and_mechanism": "at a SiH bonded to three Si, with that group's own hydrogen", "bonds_to_form": ["H79–N102", "Sn81–Si55"], "bonds_to_break": ["Si55–H79"], "bonds_free_to_break_or_stay": ["Sn81–N102"]}, "outcome": "One saddle was found on the path.", "values": [{"quantity": "barrier", "definition": "The energy of the saddle less that of the adsorbed complex. The path itself starts 0.03 eV above the latter, and no barrier between those two was calculated.", "eV": {"r²SCAN+rVV10": 0.34, "HSE06-D3(BJ)": 0.38, "rev-vdW-DF2": 0.3, "RPBE": 0.34, "ωB97M-V on a cluster": 0.6, "r²SCAN+rVV10 on a finer k-mesh": 0.34}, "agreement": "The slab's 3 methods with dispersion span 0.08 eV, or 24% of r²SCAN+rVV10's value.", "zero_point_term_to_add_eV": {"r²SCAN+rVV10": -0.04}}, {"quantity": "saddle's energy from the gas", "definition": "The energy of the saddle less that of the reactants apart. It's negative where the saddle lies below the gas's level.", "eV": {"r²SCAN+rVV10": -0.33, "HSE06-D3(BJ)": -0.43, "rev-vdW-DF2": -0.39, "RPBE": 0.87, "ωB97M-V on a cluster": -0.15, "r²SCAN+rVV10 on a finer k-mesh": -0.33}, "agreement": "The slab's 3 methods with dispersion agree on the sign, and span 0.10 eV, or 30% of r²SCAN+rVV10's value. RPBE, without dispersion, has the opposite sign to r²SCAN+rVV10."}, {"quantity": "reverse barrier", "definition": "The energy of the saddle less that of the path's end.", "eV": {"r²SCAN+rVV10": 0.3, "HSE06-D3(BJ)": 0.29, "rev-vdW-DF2": 0.25, "RPBE": -0.29, "ωB97M-V on a cluster": 0.35, "r²SCAN+rVV10 on a finer k-mesh": 0.3}, "agreement": "The slab's 3 methods with dispersion span 0.05 eV, or 17% of r²SCAN+rVV10's value. RPBE, without dispersion, has the opposite sign to r²SCAN+rVV10.", "zero_point_term_to_add_eV": {"r²SCAN+rVV10": -0.19}}, {"quantity": "largest rise", "definition": "Each method's own largest rise from one state to a later one, between the reactants and the products, among the states that it calculated. In r²SCAN+rVV10 it's from the adsorbed complex to the saddle.", "eV": {"r²SCAN+rVV10": 0.34, "HSE06-D3(BJ)": 0.38, "rev-vdW-DF2": 0.3, "RPBE": 1.16, "ωB97M-V on a cluster": 0.6, "r²SCAN+rVV10 on a finer k-mesh": 0.34}, "agreement": "The slab's 3 methods with dispersion span 0.08 eV, or 24% of r²SCAN+rVV10's value.", "zero_point_term_to_add_eV": {"r²SCAN+rVV10": -0.04}}, {"quantity": "adsorption energy", "definition": "The energy of the adsorbed complex less that of the reactants apart. It's negative where the gas binds, before it reacts. Only places near the reacting sites were searched.", "eV": {"r²SCAN+rVV10": -0.67, "HSE06-D3(BJ)": -0.8, "rev-vdW-DF2": -0.69, "RPBE": 0.53, "ωB97M-V on a cluster": -0.75, "r²SCAN+rVV10 on a finer k-mesh": -0.67}, "agreement": "The slab's 3 methods with dispersion agree on the sign, and span 0.13 eV, or 19% of r²SCAN+rVV10's value. RPBE, without dispersion, has the opposite sign to r²SCAN+rVV10."}, {"quantity": "reaction energy", "definition": "The energy of the products apart less that of the reactants apart. It's negative where the step releases energy. The surface after was relaxed from this path's end, and may not be in its lowest form.", "eV": {"r²SCAN+rVV10": -0.88, "HSE06-D3(BJ)": -1.15, "rev-vdW-DF2": -0.91, "RPBE": -0.11, "ωB97M-V on a cluster": -0.96, "r²SCAN+rVV10 on a finer k-mesh": -0.88}, "agreement": "The slab's 3 methods with dispersion agree on the sign, and span 0.27 eV, or 31% of r²SCAN+rVV10's value. RPBE, without dispersion, has the same sign as r²SCAN+rVV10."}, {"quantity": "reaction energy to the lowest product found", "definition": "The same equation's energy, to the lowest product of a separate search over sites and conformers, which a learned potential proposed and DFT relaxed. No path to that product was calculated. This case's series take this value. Its route or site, before it relaxed: at a SiH bonded to three Si, with that group's own hydrogen. In it Si55 is bonded to Si42, Si47, Si54 and Sn81; Sn81 is bonded to N111, N93, C83 and Si55.", "eV": {"r²SCAN+rVV10": -1.12, "HSE06-D3(BJ)": -1.39, "rev-vdW-DF2": -1.15, "RPBE": -0.22, "r²SCAN+rVV10 on a finer k-mesh": -1.12}, "agreement": "The slab's 3 methods with dispersion agree on the sign, and span 0.27 eV, or 24% of r²SCAN+rVV10's value. RPBE, without dispersion, has the same sign as r²SCAN+rVV10."}, {"quantity": "reaction energy before anything leaves", "definition": "The energy of the path's end less that of the reactants apart.", "eV": {"r²SCAN+rVV10": -0.62, "HSE06-D3(BJ)": -0.72, "rev-vdW-DF2": -0.64, "RPBE": 1.16, "ωB97M-V on a cluster": -0.51, "r²SCAN+rVV10 on a finer k-mesh": -0.62}, "agreement": "The slab's 3 methods with dispersion agree on the sign, and span 0.10 eV, or 16% of r²SCAN+rVV10's value. RPBE, without dispersion, has the opposite sign to r²SCAN+rVV10."}, {"quantity": "desorption energy of what leaves", "definition": "The energy of the products apart less that of the path's end. It includes the surface's relaxation afterwards, and no barrier to it was searched for.", "eV": {"r²SCAN+rVV10": -0.26, "HSE06-D3(BJ)": -0.43, "rev-vdW-DF2": -0.27, "RPBE": -1.26, "ωB97M-V on a cluster": -0.46, "r²SCAN+rVV10 on a finer k-mesh": -0.26}, "agreement": "The slab's 3 methods with dispersion agree on the sign, and span 0.17 eV, or 65% of r²SCAN+rVV10's value. RPBE, without dispersion, has the same sign as r²SCAN+rVV10.", "zero_point_term_to_add_eV": {"r²SCAN+rVV10": -0.06}}], "rate_constants": {"about": "log₁₀ of rates in s⁻¹ over one saddle at one site, by harmonic transition-state theory. Each takes its method's energies, and r²SCAN+rVV10's quantum vibrations of the atoms that the zero-point terms cover, with those under 50 cm⁻¹ raised to that. The spread is that of the methods with dispersion. It isn't the whole error, since tunnelling, other paths, anharmonic motion and the other atoms' entropy are left out. None is given where a barrier is too low for the theory, or from a molecule that the method binds by under 3kT. They haven't been checked against measurements, and aren't rates of growth or etching.", "tables": [{"of": "From the adsorbed complex over the saddle. The molecule can desorb instead, so this doesn't rank gases by how readily they react.", "rates": [{"celsius": 100, "log10_per_second": {"r²SCAN+rVV10": 8.4, "HSE06-D3(BJ)": 7.9, "rev-vdW-DF2": 9.0, "RPBE": null, "ωB97M-V on a cluster": 4.9}, "spread_in_decades": 4.1}, {"celsius": 200, "log10_per_second": {"r²SCAN+rVV10": 9.3, "HSE06-D3(BJ)": 8.9, "rev-vdW-DF2": 9.8, "RPBE": null, "ωB97M-V on a cluster": 6.5}, "spread_in_decades": 3.3}, {"celsius": 300, "log10_per_second": {"r²SCAN+rVV10": 9.9, "HSE06-D3(BJ)": 9.6, "rev-vdW-DF2": 10.3, "RPBE": null, "ωB97M-V on a cluster": 7.6}, "spread_in_decades": 2.7}, {"celsius": 400, "log10_per_second": {"r²SCAN+rVV10": 10.3, "HSE06-D3(BJ)": 10.0, "rev-vdW-DF2": 10.6, "RPBE": null, "ωB97M-V on a cluster": 8.4}, "spread_in_decades": 2.2}]}]}, "notes": ["Where two minima follow each other on the path, the saddle between them wasn't located. They can differ in conformation or in bonding.", "HSE06-D3(BJ)'s exact exchange is on VASP's coarser grid (PRECFOCK = Fast). "], "states": {"about": "All of these are r²SCAN+rVV10's, unless a key names another method. An atom's number is its place in the cell, and a bonded neighbour is any atom within about 1.3 times the sum of the covalent radii, which at a saddle can be a mere contact. Energies count from the surface before the step, with any arriving gas far away. An imaginary wavenumber is from DFT's curvature along a direction that the optimiser's model gave, so its size is roughly a lower limit. Stiff vibrations are the harmonic ones above 1300 cm⁻¹, of the atoms around the reacting bonds alone. A slab's gap and edges are those of the whole thin slab at its k-points, surface states and underside included, so they aren't the material's own. Those points omit Γ, so they can overstate even the slab's gap, and serve only to compare states. Where a molecule has no bound empty level, its LUMO is a state of its box. The dipole is the whole cell's, and is positive where its positive end is on top. Bader's charges are left out where their basins were doubtful, and on a slab with covalent bonds between like atoms, where their signs can mislead. Hirshfeld's are on another scale, and are usually several times smaller. ", "in_order": [{"state": "the surface before the step", "is": "a minimum", "lengths_Å": {"Si55–H79": 1.49}, "stiff_vibrations_per_cm": [2152, 2159], "bonded_neighbours_Å": {"Si55": "H79 1.49, Si47 2.35, Si42 2.36, Si54 2.41", "H79": "Si55 1.49"}, "hirshfeld_charges_e": {"Si55": 0.07, "H79": -0.07}, "gap_eV": {"r²SCAN+rVV10": 1.69, "HSE06-D3(BJ)": 2.12}, "band_edges_from_the_vacuum_eV": {"r²SCAN+rVV10": {"highest_filled": -5.26, "lowest_empty": -3.56}, "HSE06-D3(BJ)": {"highest_filled": -5.5, "lowest_empty": -3.38}}, "dipole_e_Å": 0.04}, {"state": "the arriving gas", "is": "a molecule of SnC₉H₂₅N₃", "lengths_Å": {"Sn81–N102": 2.04}, "bonded_neighbours_Å": {"Sn81": "N93 2.03, N102 2.04, N111 2.05, C83 2.17", "N102": "C103 1.45, C101 1.45, Sn81 2.04"}, "hirshfeld_charges_e": {"Sn81": 0.61, "N102": -0.21}, "homo_lumo_gap_eV": {"r²SCAN+rVV10": 3.98, "HSE06-D3(BJ)": 4.62}}, {"state": "the adsorbed complex", "is": "a minimum off the path, the lowest that was found with the gas whole, which may lie at another site", "energy_eV": -0.67, "lengths_Å": {"Sn81–N102": 2.03, "Sn81–H79": 3.05, "N111–H79": 2.49}, "bonded_neighbours_Å": {"H79": "Si55 1.50", "Sn81": "N102 2.03, N111 2.04, N93 2.04, C83 2.18", "N102": "C103 1.44, C101 1.45, Sn81 2.03", "N111": "C112 1.44, C110 1.44, Sn81 2.04"}, "hirshfeld_charges_e": {"H79": -0.06, "Sn81": 0.62, "N102": -0.2, "N111": -0.2}, "gap_eV": {"r²SCAN+rVV10": 1.19, "HSE06-D3(BJ)": 1.95}, "dipole_e_Å": 0.03}, {"state": "the path's start", "is": "a minimum", "energy_eV": -0.64, "lengths_Å": {"H79–N102": 2.34, "Sn81–Si55": 4.58, "Si55–H79": 1.5, "Sn81–N102": 2.04}}, {"state": "the saddle", "is": "a saddle", "energy_eV": -0.33, "lengths_Å": {"H79–N102": 1.35, "Sn81–Si55": 4.36, "Si55–H79": 1.78, "Sn81–N102": 2.12}, "angles_deg": {"Si55–H79–N102": 171, "Sn81–N102–H79": 106, "H79–Si55–Sn81": 23, "N102–Sn81–Si55": 42}, "imaginary_wavenumber_per_cm": 889, "bonded_neighbours_Å": {"Si55": "H79 1.78, Si42 2.36, Si47 2.36, Si54 2.41", "H79": "N102 1.35, Si55 1.78", "Sn81": "N93 2.03, N111 2.04, N102 2.12, C83 2.18", "N102": "H79 1.35, C101 1.46, C103 1.47, Sn81 2.12"}, "hirshfeld_charges_e": {"Si55": -0.04, "H79": -0.01, "Sn81": 0.63, "N102": -0.12}, "gap_eV": {"r²SCAN+rVV10": 1.59, "HSE06-D3(BJ)": 2.05}, "dipole_e_Å": 0.83}, {"state": "intermediate 1", "is": "a minimum", "energy_eV": -0.43, "lengths_Å": {"H79–N102": 1.09, "Sn81–Si55": 4.27, "Si55–H79": 2.15, "Sn81–N102": 2.19}}, {"state": "the path's end", "is": "a minimum", "energy_eV": -0.62, "lengths_Å": {"H79–N102": 1.02, "Sn81–Si55": 2.94, "Si55–H79": 2.89, "Sn81–N102": 2.48}, "bonded_neighbours_Å": {"Si55": "Si42 2.39, Si54 2.42, Si47 2.42, Sn81 2.94", "H79": "N102 1.02", "Sn81": "N93 2.05, N111 2.09, N102 2.48, C83 2.24, Si55 2.94", "N102": "H79 1.02, C103 1.47, C101 1.47, Sn81 2.48"}, "hirshfeld_charges_e": {"Si55": -0.03, "H79": 0.1, "Sn81": 0.51, "N102": -0.09}, "gap_eV": {"r²SCAN+rVV10": 1.45, "HSE06-D3(BJ)": 2.11}, "dipole_e_Å": 0.3}, {"state": "the surface after the step", "is": "a minimum", "lengths_Å": {"Sn81–Si55": 2.62}, "stiff_vibrations_per_cm": [2148, 3032], "bonded_neighbours_Å": {"Si55": "Si42 2.37, Si47 2.37, Si54 2.41, Sn81 2.62", "Sn81": "N111 2.04, N93 2.05, C83 2.21, Si55 2.62"}, "hirshfeld_charges_e": {"Si55": -0.01, "Sn81": 0.48}, "gap_eV": {"r²SCAN+rVV10": 1.29, "HSE06-D3(BJ)": 2.01}, "band_edges_from_the_vacuum_eV": {"r²SCAN+rVV10": {"highest_filled": -4.63, "lowest_empty": -3.34}, "HSE06-D3(BJ)": {"highest_filled": -5.19, "lowest_empty": -3.18}}, "dipole_e_Å": 0.19}, {"state": "the leaving gas", "is": "a molecule of C₂H₇N", "lengths_Å": {"H79–N102": 1.01}, "bonded_neighbours_Å": {"H79": "N102 1.01", "N102": "H79 1.01, C101 1.45, C103 1.45"}, "hirshfeld_charges_e": {"H79": 0.1, "N102": -0.17}, "homo_lumo_gap_eV": {"r²SCAN+rVV10": 5.13, "HSE06-D3(BJ)": 5.61}}]}, "structures": {"about": "Positions in Å of the reacting groups and the atoms that hold them, with the vacuum along +z. The slab is periodic in its plane, so two bonded atoms may be printed a cell apart. The minima and saddles are r²SCAN+rVV10's.", "the path's start": "Si42 6.87 9.44 13.72; Si47 9.59 12.15 13.72; Si54 10.36 8.66 14.93; Si55 8.66 10.36 14.93; H79 8.30 10.70 16.34; Sn81 7.97 9.98 19.45; C82 9.17 7.27 18.88; C83 7.86 7.99 18.56; C84 6.66 7.16 18.96; H85 9.26 7.06 19.95; H86 9.21 6.30 18.36; H87 10.05 7.84 18.58; H88 7.82 8.20 17.48; H89 6.69 6.90 20.02; H90 6.65 6.21 18.40; H91 5.70 7.66 18.76; C92 10.69 10.18 20.71; N93 9.86 10.73 19.65; C94 10.63 11.05 18.47; H95 11.26 9.29 20.40; H96 11.42 10.93 21.05; H97 10.08 9.90 21.58; H98 11.16 10.17 18.04; H99 9.99 11.47 17.69; H100 11.40 11.80 18.71; C101 7.47 12.74 18.17; N102 7.08 11.35 18.23; C103 5.89 11.06 17.48; H104 6.66 13.41 18.50; H105 7.74 13.04 17.14; H106 8.34 12.92 18.81; H107 5.62 10.00 17.57; H108 6.02 11.27 16.40; H109 5.02 11.65 17.82; C110 7.52 11.39 22.02; N111 7.29 10.10 21.38; C112 5.94 9.64 21.63; H113 7.43 11.28 23.11; H114 6.80 12.16 21.70; H115 8.53 11.75 21.80; H116 5.75 8.68 21.15; H117 5.78 9.51 22.71; H118 5.17 10.36 21.28", "the saddle": "Si42 6.91 9.46 13.73; Si47 9.57 12.11 13.73; Si54 10.32 8.70 14.93; Si55 8.62 10.40 15.06; H79 8.07 10.81 16.70; Sn81 8.24 9.97 19.38; C82 9.41 7.21 18.92; C83 8.11 7.94 18.60; C84 6.89 7.15 19.06; H85 9.51 7.02 19.99; H86 9.42 6.23 18.41; H87 10.29 7.76 18.58; H88 8.04 8.12 17.52; H89 6.93 6.94 20.14; H90 6.87 6.18 18.54; H91 5.94 7.66 18.85; C92 10.77 10.63 20.87; N93 10.07 10.81 19.61; C94 10.98 10.82 18.48; H95 11.37 9.71 20.90; H96 11.45 11.47 21.05; H97 10.06 10.59 21.70; H98 11.58 9.90 18.39; H99 10.43 10.94 17.53; H100 11.68 11.66 18.56; C101 7.84 12.65 17.87; N102 7.49 11.23 17.84; C103 6.06 11.02 17.55; H104 7.16 13.22 18.53; H105 7.75 13.07 16.85; H106 8.86 12.78 18.22; H107 5.83 9.95 17.57; H108 5.83 11.39 16.55; H109 5.42 11.53 18.27; C110 7.34 11.86 21.47; N111 7.31 10.45 21.13; C112 6.04 9.84 21.47; H113 7.22 11.99 22.55; H114 6.52 12.44 20.99; H115 8.29 12.31 21.17; H116 6.04 8.77 21.23; H117 5.87 9.93 22.56; H118 5.18 10.30 20.97", "the path's end": "Si42 6.93 9.45 13.78; Si47 9.55 12.09 13.84; Si54 10.38 8.64 14.93; Si55 8.65 10.31 15.21; H79 6.70 11.97 16.55; Sn81 8.15 9.99 18.09; C82 9.55 7.37 18.65; C83 8.23 7.76 18.00; C84 7.11 6.94 18.60; H85 9.50 7.50 19.74; H86 9.76 6.31 18.46; H87 10.40 7.95 18.29; H88 8.29 7.58 16.92; H89 7.03 7.11 19.68; H90 7.32 5.87 18.46; H91 6.13 7.13 18.15; C92 10.49 10.24 20.04; N93 9.95 10.71 18.77; C94 11.03 11.02 17.86; H95 11.25 9.46 19.90; H96 10.98 11.07 20.58; H97 9.70 9.84 20.67; H98 11.71 10.17 17.70; H99 10.63 11.31 16.88; H100 11.64 11.86 18.23; C101 7.68 13.22 17.82; N102 6.85 12.04 17.56; C103 5.56 12.08 18.25; H104 7.92 13.26 18.88; H105 7.16 14.15 17.54; H106 8.61 13.15 17.25; H107 4.96 11.22 17.96; H108 5.00 13.00 18.01; H109 5.73 12.05 19.32; C110 7.56 11.21 20.90; N111 7.23 10.16 19.96; C112 5.98 9.54 20.28; H113 7.75 10.79 21.91; H114 6.74 11.94 21.03; H115 8.46 11.75 20.60; H116 5.63 8.88 19.48; H117 6.05 8.93 21.21; H118 5.17 10.28 20.46"}, "notes_on_the_results": {"doubts": ["The products apart lie below the path's end, so the surface or the molecule has rearranged, and the desorption energy is no plain binding energy."]}, "run_times": ["search for the step's paths with the learned potential PET-MAD and D3(BJ) (118 atoms): 4,675 s on 16 vCPUs (AMD EPYC).", "first guesses at the step's saddles with the learned potential PET-MAD and D3(BJ) (118 atoms): 686 s on 16 vCPUs (AMD EPYC).", "searches for saddles and their ends with a learned potential, and not DFT, 3 runs (118 atoms): 19 to 224 s each on one shared H100.", "relaxations with a learned potential, and not DFT, 2 runs (108 to 118 atoms): 22 to 24 s each on one shared H100.", "checks of the proposed structures with the learned potential PET-MAD and D3(BJ), 2 runs (118 atoms): 66 to 308 s each on 8 vCPUs (AMD EPYC).", "search for the lowest product with the learned potential PET-MAD and D3(BJ) (118 atoms): 407 s on 16 vCPUs (Intel Xeon).", "single points of a molecule or a capped cluster in HSE06-D3(BJ), ωB97M-V, r²SCAN+rVV10, in a triple-zeta basis, in PySCF, 2 runs (10 to 14 atoms): 25 to 55 s each on 8 vCPUs (AMD EPYC, Intel Xeon).", "single points of a molecule or a capped cluster in HSE06-D3(BJ), ωB97M-V, r²SCAN+rVV10, in a triple-zeta basis, in PySCF, 2 runs (38 to 42 atoms): 359 to 488 s each on 16 vCPUs (AMD EPYC).", "single points of a molecule or a capped cluster in HSE06-D3(BJ), ωB97M-V, r²SCAN+rVV10, in a triple-zeta basis, in PySCF, in which at least one calculation stopped for want of memory, 3 runs (52 atoms): 286 to 419 s each on 16 vCPUs (AMD EPYC).", "single points of a molecule or a capped cluster in HSE06-D3(BJ), ωB97M-V, r²SCAN+rVV10, in a triple-zeta basis, in PySCF, 3 runs (52 atoms): 501 to 881 s each on 32 vCPUs (AMD EPYC)."]}